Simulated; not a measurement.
{"formula": "Th5Sb4As", "space_group": "R-3m", "property": "relaxed structure and formation energy", "method": {"name": "r²SCAN+rVV10", "program": "our DFT code"}, "notes": ["A learned potential took the relaxation's first steps, and DFT finished it. No distortion of lower symmetry was looked for, except any that an order of spins or orbitals brings, so the crystal may be unstable against one.", "The values with spin–orbit coupling rest on a further run, with no atom moved. All the others leave it out. In our tests on ThN and ThTe, the coupling raised the formation energy by 0.01 eV per atom in our DFT code, but by 0.06 and 0.03 in VASP.", "The hull is built from a list of measured and predicted phases of these elements, in the same method. Most of those were relaxed by a learned potential and then loosely by DFT, which in a few left the potential's cell as it was.", "In our tests the cohesive energies of Th to Cm missed by up to 1 eV per atom.", "The states at the Fermi level are averaged over about 0.1 eV.", "A label such as Th1 counts that element's sites, in the structure's order.", "The formation energy is relative to fcc Th, rhombohedral Sb and grey As.", "Our list of phases has no other structure of this formula, so none was compared.", "Thorium has no stable isotope, so this crystal is radioactive."], "values": {"formation_energy_eV_per_atom": -1.182, "energy_above_hull_meV_per_atom": 8, "cohesive_energy_eV_per_atom": 5.78, "band_gap_eV": 0.0, "states_at_fermi_level_per_eV_per_atom": 0.71, "unenhanced_sommerfeld_coefficient_mJ_per_K2_per_mol_of_atoms": 1.67, "density_g_per_cm3": 9.24, "volume_Å3_per_atom": 30.93, "magnetic_order": "none", "formation_energy_with_spin_orbit_eV_per_atom": -1.185, "band_gap_with_spin_orbit_eV": 0.0, "states_at_fermi_level_with_spin_orbit_per_eV_per_atom": 0.7, "dimensions_of_bonding": 3, "is_polar": false, "nearest_neighbours_Å": {"Th–As": 3.01, "Th–Sb": 3.16}, "neighbours": {"Th1": "6 Sb at 3.17 Å [octahedron]", "Th2": "3 As at 3.01 Å and 3 Sb at 3.20 Å", "Th3": "6 Sb (3 at 3.16 and 3 at 3.17 Å) [octahedron]", "Sb1": "6 Th (3 at 3.17 and 3 at 3.20 Å) [octahedron]", "Sb2": "6 Th (3 at 3.16 and 3 at 3.17 Å) [octahedron]", "As": "6 Th at 3.01 Å [AsTh₆ octahedron, angles 85 to 95°]"}, "lowest_mixture_of_other_formulas": [{"formula": "ThSb", "space_group": "Fm-3m", "share_of_atoms": 0.6, "formation_energy_eV_per_atom": -1.085, "structure_is_from": "the Materials Project"}, {"formula": "Th2SbAs", "space_group": "R-3m", "share_of_atoms": 0.4, "formation_energy_eV_per_atom": -1.347, "structure_is_from": "Alexandria"}], "energy_above_that_mixture_meV_per_atom": 8}, "structure": {"cell": {"a": 4.418, "c": 54.892}, "sites": [["Th", "3a", 0, 0, 0], ["Th", "6c", 0, 0, 0.1957], ["Th", "6c", 0, 0, 0.4016], ["Sb", "6c", 0, 0, 0.1026], ["Sb", "6c", 0, 0, 0.2991], ["As", "3b", 0, 0, 0.5]], "relaxed_in": "r²SCAN+rVV10", "before_relaxation": {"source": "a guess, made by putting other elements into another crystal's structure, and relaxing or resizing it with learned potentials", "space_group": "R-3m", "cell": {"a": 4.428, "c": 54.661}, "sites": [["Th", "3a", 0, 0, 0], ["Th", "6c", 0, 0, 0.196], ["Th", "6c", 0, 0, 0.4012], ["Sb", "6c", 0, 0, 0.1021], ["Sb", "6c", 0, 0, 0.2994], ["As", "3b", 0, 0, 0.5]]}}, "notes_on_the_results": {"notes": ["Through its 3 As, Th2 shares edges with 3 Th, and corners with 9 Th (Th–As–Th 95 to 180°). That count leaves out Sb.", "The relaxed crystal is itself among the listed phases, one built by analogy with a form of Ce₅BiSb₄.", "No lower state came from starting with parallel or opposed spins."], "on_the_method": {"known_error": "On compounds with a large volume per atom in our tests, it missed measured formation enthalpies by 0.06 eV per atom and volumes by 1.7% on average. Its competing phases and elements may have used any of our builds. Put on one zero, their energies agreed within 0.13 meV per atom in nine of ten, but about one magnetic run in fifty ended in another state."}}, "run_times": {"relaxation_and_ground_state": ["The learned potential PET-MAD, first guess at the structure, which DFT may not use (10 atoms): 12 s on 4 vCPUs (AMD EPYC).", "Our DFT code, r²SCAN+rVV10 single point, 10 runs (10 atoms): from 12 s (128 k-points, light settings) to 44 s (128 k-points, spin-polarised, light settings) on 4 vCPUs (Intel Xeon), summing to 4.4 min.", "Our DFT code, r²SCAN+rVV10 single point, 2 runs: 11 s (10 atoms, 361 k-points) and 23 s (20 atoms, 64 k-points, spin-polarised, light settings) on 16 vCPUs (Intel Xeon).", "Our DFT code, r²SCAN+rVV10 relaxation (10 atoms, 169 k-points, 5 steps): 9 s on 16 vCPUs (Intel Xeon).", "Our DFT code, r²SCAN+rVV10 single point with band energies (10 atoms, 196 k-points, bands at 88 k-points): 25 s on 16 vCPUs (Intel Xeon).", "Our DFT code, r²SCAN+rVV10 single point with density of states (10 atoms, 100 k-points, 800-point k-mesh for the density of states): 19 s on 16 vCPUs (Intel Xeon).", "Our DFT code, r²SCAN+rVV10+SOC single point with density of states (10 atoms, 100 k-points, 800-point k-mesh for the density of states): 63 s on 16 vCPUs (Intel Xeon).", "Together these used 59 vCPU-minutes."]}}